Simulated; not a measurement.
{"formula": "PdPt3", "space_group": "I4/mmm", "property": "plasma frequency and Fermi velocity", "method": {"name": "r²SCAN", "program": "The DFT code and BoltzTraP2 26.3.1", "known_error": "In our tests on 28 metals, its plasma frequencies missed the measured ones by 13% in the median and were mostly too high, most of all in the magnets Fe and FeSn, at 1.7 and 2.6 times the measured."}, "notes": ["BoltzTraP2 interpolated the bands from 16913 irreducible k-points. The sums over the Fermi surface are at 300 K, without spin–orbit coupling. The plasma frequency is Drude's, unscreened. All electrons are taken to have one mean free path λ, which isn't calculated. Correlations that make electrons heavier are left out.", "These are the figures of the magnetic order that is given, and can change much with that order."], "caution": "The crystal's structure or ground state is in some doubt; see the notes after the results.", "values": {"plasma_frequency_eV": 6.85, "rms_fermi_velocity_1e5_m_per_s": 4.4, "resistivity_times_mean_free_path_1e-16_ohm_m2": 5.57, "lowest_plasma_frequency_eV": 6.35, "highest_plasma_frequency_eV": 7.09, "resistivity_times_mean_free_path_along_best_axis_1e-16_ohm_m2": 5.36, "resistivity_times_mean_free_path_along_worst_axis_1e-16_ohm_m2": 6.03, "spin_polarisation_of_current_percent": 0}, "structure": {"cell": {"a": 3.936, "c": 7.845}, "sites": [["Pd", "2a", 0, 0, 0], ["Pt", "2b", 0, 0, 0.5], ["Pt", "4d", 0, 0.5, 0.25]], "relaxed_in": "r²SCAN", "starting_structure": "a calculated one from the Materials Project"}, "ground_state": {"method": "r²SCAN", "program": "dft", "energy_above_hull_meV_per_atom": 0, "magnetic_order": "ferromagnetic"}, "notes_on_the_results": {"notes": ["The plasma frequency is 7.09 eV in the ab plane and 6.35 along c, with a root mean square of 6.85.", "The resistivity times λ is 5.36 × 10⁻¹⁶ Ω m² in the ab plane and 6.03 along c, with a harmonic mean of 5.57.", "The mean plasma frequency is 4.85 eV for the majority spin and 4.83 eV for the minority spin, which add in squares. In these sums the two spins have 0.55 and 0.86 states per eV and atom, with root-mean-square velocities of 5.00 and 3.97 × 10⁵ m/s. With one relaxation time, the current's spin polarisation is 0%.", "The remaining notes are on the crystal's structure and ground state.", "DFT often gives a metal weak moments that the real one lacks, so this one's may not be real.", "The moments vanish in a run with spin–orbit coupling, so the magnetic order that is given may exist only without it."]}, "run_times": {"this_property": ["r²SCAN single point with band energies, 39 runs (4 atoms, 3,456 k-points, spin-polarised): from 8 s (bands at 114 k-points) to 18 s (bands at 846 k-points) on 16 vCPUs (AMD EPYC), summing to 8.3 min.", "BoltzTraP2, band interpolation and Boltzmann transport, 4 runs (4 atoms, 14 bands): from 25 s (725 irreducible k-points) to 46 s (2,041 irreducible k-points) on 4 vCPUs (AMD EPYC), summing to 2.1 min.", "BoltzTraP2, band interpolation and Boltzmann transport, 2 runs (4 atoms, 14 bands): 3.7 min (6,112 irreducible k-points) and 26 min (16,913 irreducible k-points) on 32 vCPUs (AMD EPYC).", "Together these used 18 vCPU-hours."]}}